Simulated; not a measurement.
{"material": "Pt(111) on TeO₂(100) (paratellurite structure)", "family": "metal films on oxides and halides", "design": {"metal": "Pt(111)", "substrate": "TeO2(100)"}, "interface": "Pt(111) on TeO₂(100) (paratellurite structure)", "metal_structure": "fcc", "model": "A clean film on a clean face, at 0 K. It is strained to a common cell with at least six of its atoms to a layer, and never to a smaller one or a multiple of that, even where the two lattices match, so it usually meets the face at many different sites. The work of adhesion is the work to part them, or twice the metal's surface energy if that is less. The contact angle follows from it by the Young–Dupré equation.", "method": "r²SCAN+rVV10 with PAW at 450 eV, in the DFT code. The learned potential PET-MAD searched for the face's reconstruction and the film's placing, and DFT relaxed the lowest that it found, with the ceramic's lower half held and the film's outer layers rigid. There is no dipole correction. Each material's crystal and surface energy, and an insulator's band edges, were calculated once beforehand, and aren't among this design's timed runs.", "check_against_measurements": {"summary": "The work of adhesion was compared with published wetting, mostly read at second hand (Harding 1970, Ogino 1973, Li 1992, Gladkikh 2015, and others). Nearly all is of liquid drops, whose works were divided by 0.78, the median ratio of the liquids' measured tensions to the calculated surface energies. On 46 pairs, changes were 0.73 J/m² off, against 0.84 for predicting none, but changes of substrate alone were no better than predicting none, and Fe, Co and Ni on silica came out about 1 J/m² too low. So the least change is supported only for a change of metal. A single contact angle, fitted to all pairs, does better, at 0.60. Pairs that reacted in the laboratory were left out, though some are allowed here, such as Ti on MgO. The angle was not scored, and the height and the barrier are unchecked. Three pairs that were found later, on Y₂O₃ and BaTiO₃, were missed by 0.4 to 0.6 J/m², and leave those figures nearly as they are. Only 16 of the listed crystals were compared, so the rest are unchecked, as are films of Sb, Bi and compounds.", "properties": {"work of adhesion": {"bar": "missed, with an error in a change of 0.73 J/m² where at most 0.45 was allowed, and 73% of signs right where 80% were needed", "least_change_taken_as_resolved": "0.8 J/m²"}}, "failed": {"a work of adhesion's change between two substrates": "an error in a change of 0.68 J/m², against a bar of 0.45 and 0.60 for predicting no change"}}, "work_of_adhesion_J_per_m2": 0.89, "work_to_part_J_per_m2": 0.89, "work_to_part_before_sides_relax_J_per_m2": 1.35, "work_to_part_by_PET_MAD_J_per_m2": 0.48, "given_back_as_sides_relax_J_per_m2": {"film": 0.1, "ceramic": 0.36}, "contact_angle_degrees": 125, "metal_surface_energy_J_per_m2": 2.1, "ceramic_surface_energy_mean_of_both_faces_J_per_m2": 0.66, "first_layer_above_highest_ceramic_atom_angstrom": 1.95, "first_layer_to_nearest_ceramic_atom": {"Pt–Te": {"least_angstrom": 2.49, "mean_angstrom": 3.14, "film_atoms": 16, "film_atoms_near_the_least": 7, "near_means_within_angstrom": 0.35}, "Pt–O": {"least_angstrom": 2.17, "mean_angstrom": 3.01, "film_atoms": 16, "film_atoms_near_the_least": 4, "near_means_within_angstrom": 0.35}}, "in_the_top_angstrom_of_a_cell_of_the_bare_face": "1 Te and 3 O", "area_angstrom2": 109.6, "film_principal_strains": [0.0307, -0.0042], "angle_as_laid_between_film_shortest_in_plane_bond_and_face_shortest_repeat_degrees": 30.9, "k_mesh": [5, 1, 1], "electron_barrier_with_HSE06_edges_eV": 2.44, "ceramic_HSE06_gap_on_its_mesh_eV": 4.25, "barrier_range_over_the_middle_atoms_eV": 0.76, "barrier_definition": "The bulk's HSE06 conduction edge, lined up on the electrostatic potential at the slab's middle atoms, less the slab's r²SCAN+rVV10 Fermi level. The range is the span of those atoms' line-ups. That span is between single sites of a thin, relaxed slab, and isn't the mean's error. In 173 test designs the innermost atoms alone moved the mean by at most about 0.25 eV.", "bulk_HSE06_and_r2SCAN_edges_seconds_on_16_CPUs": 32, "crystals": ["TeO₂ is indexed in P41212, with a = 4.788 Å, c = 7.630 Å, as DFT relaxed it. It started from the Crystallography Open Database's entry 1530871, which PET-MAD relaxed first."], "structure_relaxed_by_PET_MAD": {"cell_angstrom": [[4.788, 0.0, 0.0], [0.0, 22.89, 0.0], [0.0, 0.0, 28.984]], "elements": ["Te", "Te", "Te", "O", "O", "O", "O", "O", "O", "O", "O", "O", "O", "O", "O", "Te", "Te", "Te", "Te", "Te", "Te", "O", "O", "O", "O", "O", "O", "O", "O", "O", "O", "O", "O", "Te", "Te", "Te", "Te", "Te", "Te", "O", "O", "O", "O", "O", "O", "O", "O", "O", "O", "O", "O", "Te", "Te", "Te", "Te", "Te", "Te", "O", "O", "O", "O", "O", "O", "O", "O", "O", "O", "O", "O", "Te", "Te", "Te", "Pt", "Pt", "Pt", "Pt", "Pt", "Pt", "Pt", "Pt", "Pt", "Pt", "Pt", "Pt", "Pt", "Pt", "Pt", "Pt", "Pt", "Pt", "Pt", "Pt", "Pt", "Pt", "Pt", "Pt", "Pt", "Pt", "Pt", "Pt", "Pt", "Pt", "Pt", "Pt", "Pt", "Pt", "Pt", "Pt", "Pt", "Pt", "Pt", "Pt", "Pt", "Pt", "Pt", "Pt", "Pt", "Pt", "Pt", "Pt", "Pt", "Pt", "Pt", "Pt", "Pt", "Pt", "Pt", "Pt", "Pt", "Pt", "Pt", "Pt", "Pt", "Pt", "Pt", "Pt"], "positions_angstrom": [[2.268, 5.615, 5.5], [2.268, 13.245, 5.5], [2.268, 20.875, 5.5], [0.797, 4.493, 5.656], [0.797, 12.123, 5.656], [0.797, 19.753, 5.656], [4.025, 2.267, 6.436], [4.025, 9.897, 6.436], [4.025, 17.527, 6.436], [1.636, 7.189, 6.24], [1.636, 14.819, 6.24], [1.636, 22.449, 6.24], [3.284, 5.097, 7.035], [3.284, 12.727, 7.035], [3.284, 20.357, 7.035], [4.62, 3.647, 7.432], [4.62, 11.277, 7.432], [4.62, 18.907, 7.432], [0.097, 0.07, 7.74], [0.097, 7.7, 7.74], [0.097, 15.33, 7.74], [1.249, 1.454, 8.291], [1.249, 9.084, 8.291], [1.249, 16.714, 8.291], [3.131, 3.333, 8.88], [3.131, 10.963, 8.88], [3.131, 18.594, 8.88], [0.726, 6.246, 8.774], [0.726, 13.876, 8.774], [0.726, 21.506, 8.774], [3.635, 0.489, 9.389], [3.635, 8.119, 9.389], [3.635, 15.749, 9.389], [2.509, 1.908, 9.929], [2.509, 9.538, 9.929], [2.509, 17.168, 9.929], [2.227, 5.724, 10.22], [2.297, 13.375, 10.048], [2.188, 20.935, 10.27], [1.161, 4.24, 10.703], [1.232, 11.907, 10.656], [1.062, 19.506, 10.725], [4.141, 2.344, 11.226], [4.046, 10.052, 11.277], [4.116, 17.573, 11.219], [1.578, 7.036, 11.439], [1.71, 14.764, 11.188], [1.588, 22.289, 11.463], [3.598, 5.276, 11.778], [3.691, 12.975, 11.556], [3.47, 20.384, 11.923], [4.619, 3.791, 12.331], [4.746, 11.561, 12.281], [4.567, 18.934, 12.438], [0.179, 22.599, 12.987], [0.343, 7.618, 12.991], [-0.039, 14.966, 12.492], [1.169, 1.364, 13.244], [1.533, 9.127, 13.081], [0.994, 16.534, 13.217], [2.944, 3.326, 13.483], [2.986, 11.423, 13.502], [3.022, 18.296, 13.659], [1.072, 6.571, 14.353], [0.619, 13.548, 13.474], [0.942, 21.442, 14.234], [3.554, 0.393, 14.577], [3.883, 8.687, 14.622], [3.408, 15.287, 14.084], [2.403, 1.992, 14.736], [2.49, 10.036, 14.659], [2.337, 16.768, 14.623], [8.424, 14.131, 16.729], [6.012, 12.775, 16.738], [8.503, 17.034, 16.795], [6.005, 15.515, 16.706], [8.418, 19.8, 16.647], [6.035, 18.44, 16.593], [8.367, 22.584, 16.628], [5.984, 21.196, 16.449], [8.541, 25.627, 16.798], [5.94, 24.01, 16.812], [8.521, 28.316, 16.662], [6.117, 26.946, 16.666], [8.546, 31.063, 16.702], [6.156, 29.674, 16.515], [8.419, 34.256, 16.712], [5.947, 32.743, 16.814], [5.254, 14.198, 19.005], [7.643, 12.74, 18.999], [5.274, 17.068, 19.007], [7.653, 15.617, 19.018], [5.295, 19.916, 18.887], [7.663, 18.499, 19.009], [5.236, 22.699, 18.991], [7.649, 21.34, 18.866], [5.282, 25.598, 19.026], [7.659, 24.148, 19.012], [5.285, 28.474, 18.962], [7.671, 27.042, 19.018], [5.265, 31.292, 18.977], [7.644, 29.899, 18.886], [5.248, 34.184, 19.004], [7.666, 32.734, 18.993], [6.873, 14.184, 21.218], [4.479, 12.754, 21.218], [6.873, 17.046, 21.218], [4.479, 15.615, 21.218], [6.873, 19.907, 21.218], [4.479, 18.476, 21.218], [6.873, 22.768, 21.218], [4.479, 21.337, 21.218], [6.873, 25.629, 21.218], [4.479, 24.199, 21.218], [6.873, 28.491, 21.218], [4.479, 27.06, 21.218], [6.873, 31.352, 21.218], [4.479, 29.921, 21.218], [6.873, 34.213, 21.218], [4.479, 32.782, 21.218], [8.469, 14.184, 23.484], [6.075, 12.754, 23.484], [8.469, 17.046, 23.484], [6.075, 15.615, 23.484], [8.469, 19.907, 23.484], [6.075, 18.476, 23.484], [8.469, 22.768, 23.484], [6.075, 21.337, 23.484], [8.469, 25.629, 23.484], [6.075, 24.199, 23.484], [8.469, 28.491, 23.484], [6.075, 27.06, 23.484], [8.469, 31.352, 23.484], [6.075, 29.921, 23.484], [8.469, 34.213, 23.484], [6.075, 32.782, 23.484]]}, "structure_relaxed_by_DFT": {"cell_angstrom": [[4.788, 0.0, 0.0], [0.0, 22.89, 0.0], [0.0, 0.0, 28.984]], "elements": ["Te", "Te", "Te", "O", "O", "O", "O", "O", "O", "O", "O", "O", "O", "O", "O", "Te", "Te", "Te", "Te", "Te", "Te", "O", "O", "O", "O", "O", "O", "O", "O", "O", "O", "O", "O", "Te", "Te", "Te", "Te", "Te", "Te", "O", "O", "O", "O", "O", "O", "O", "O", "O", "O", "O", "O", "Te", "Te", "Te", "Te", "Te", "Te", "O", "O", "O", "O", "O", "O", "O", "O", "O", "O", "O", "O", "Te", "Te", "Te", "Pt", "Pt", "Pt", "Pt", "Pt", "Pt", "Pt", "Pt", "Pt", "Pt", "Pt", "Pt", "Pt", "Pt", "Pt", "Pt", "Pt", "Pt", "Pt", "Pt", "Pt", "Pt", "Pt", "Pt", "Pt", "Pt", "Pt", "Pt", "Pt", "Pt", "Pt", "Pt", "Pt", "Pt", "Pt", "Pt", "Pt", "Pt", "Pt", "Pt", "Pt", "Pt", "Pt", "Pt", "Pt", "Pt", "Pt", "Pt", "Pt", "Pt", "Pt", "Pt", "Pt", "Pt", "Pt", "Pt", "Pt", "Pt", "Pt", "Pt", "Pt", "Pt", "Pt", "Pt"], "positions_angstrom": [[2.268, 5.615, 5.5], [2.268, 13.245, 5.5], [2.268, 20.875, 5.5], [0.797, 4.493, 5.656], [0.797, 12.123, 5.656], [0.797, 19.753, 5.656], [4.025, 2.267, 6.436], [4.025, 9.897, 6.436], [4.025, 17.527, 6.436], [1.636, 7.189, 6.24], [1.636, 14.819, 6.24], [1.636, 22.449, 6.24], [3.284, 5.097, 7.035], [3.284, 12.727, 7.035], [3.284, 20.357, 7.035], [4.62, 3.647, 7.432], [4.62, 11.277, 7.432], [4.62, 18.907, 7.432], [0.097, 0.07, 7.74], [0.097, 7.7, 7.74], [0.097, 15.33, 7.74], [1.249, 1.454, 8.291], [1.249, 9.084, 8.291], [1.249, 16.714, 8.291], [3.131, 3.333, 8.88], [3.131, 10.963, 8.88], [3.131, 18.594, 8.88], [0.726, 6.246, 8.774], [0.726, 13.876, 8.774], [0.726, 21.506, 8.774], [3.635, 0.489, 9.389], [3.635, 8.119, 9.389], [3.635, 15.749, 9.389], [2.509, 1.908, 9.929], [2.509, 9.538, 9.929], [2.509, 17.168, 9.929], [2.26, 5.729, 10.149], [2.306, 13.376, 10.0], [2.231, 20.93, 10.191], [1.199, 4.262, 10.687], [1.283, 11.892, 10.644], [1.124, 19.515, 10.707], [4.18, 2.367, 11.154], [4.118, 10.041, 11.211], [4.149, 17.6, 11.153], [1.651, 7.057, 11.372], [1.731, 14.726, 11.181], [1.652, 22.296, 11.382], [3.646, 5.301, 11.706], [3.768, 12.98, 11.457], [3.538, 20.422, 11.844], [4.644, 3.808, 12.26], [4.761, 11.552, 12.21], [4.593, 18.949, 12.374], [0.152, 22.598, 12.78], [0.327, 7.632, 12.824], [-0.038, 14.955, 12.437], [1.129, 1.369, 13.115], [1.477, 9.166, 12.972], [0.96, 16.563, 13.131], [2.888, 3.312, 13.307], [2.903, 11.4, 13.274], [2.967, 18.315, 13.485], [1.061, 6.61, 14.184], [0.592, 13.612, 13.506], [0.867, 21.443, 14.037], [3.498, 0.387, 14.323], [3.793, 8.663, 14.387], [3.348, 15.331, 13.959], [2.377, 1.973, 14.531], [2.474, 10.06, 14.485], [2.302, 16.83, 14.488], [8.392, 14.154, 16.5], [5.991, 12.792, 16.518], [8.463, 17.068, 16.614], [5.981, 15.56, 16.513], [8.384, 19.842, 16.47], [6.009, 18.457, 16.385], [8.346, 22.612, 16.425], [5.939, 21.23, 16.259], [8.476, 25.602, 16.587], [5.938, 24.049, 16.589], [8.462, 28.319, 16.499], [6.064, 26.93, 16.463], [8.499, 31.072, 16.499], [6.087, 29.668, 16.336], [8.387, 34.235, 16.498], [5.927, 32.718, 16.573], [5.252, 14.204, 18.762], [7.65, 12.753, 18.758], [5.27, 17.083, 18.768], [7.648, 15.621, 18.782], [5.274, 19.925, 18.67], [7.637, 18.517, 18.78], [5.233, 22.711, 18.74], [7.63, 21.347, 18.663], [5.268, 25.615, 18.788], [7.652, 24.159, 18.777], [5.283, 28.484, 18.728], [7.653, 27.05, 18.789], [5.26, 31.312, 18.745], [7.642, 29.902, 18.689], [5.255, 34.203, 18.758], [7.664, 32.751, 18.742], [6.886, 14.206, 20.957], [4.492, 12.776, 20.957], [6.886, 17.068, 20.957], [4.492, 15.637, 20.957], [6.886, 19.929, 20.957], [4.492, 18.498, 20.957], [6.886, 22.79, 20.957], [4.492, 21.36, 20.957], [6.886, 25.651, 20.957], [4.492, 24.221, 20.957], [6.886, 28.513, 20.957], [4.492, 27.082, 20.957], [6.886, 31.374, 20.957], [4.492, 29.943, 20.957], [6.886, 34.235, 20.957], [4.492, 32.805, 20.957], [8.482, 14.206, 23.223], [6.088, 12.776, 23.223], [8.482, 17.068, 23.223], [6.088, 15.637, 23.223], [8.482, 19.929, 23.223], [6.088, 18.498, 23.223], [8.482, 22.79, 23.223], [6.088, 21.36, 23.223], [8.482, 25.651, 23.223], [6.088, 24.221, 23.223], [8.482, 28.513, 23.223], [6.088, 27.082, 23.223], [8.482, 31.374, 23.223], [6.088, 29.943, 23.223], [8.482, 34.235, 23.223], [6.088, 32.804, 23.223]]}, "run_times": ["search of a film's placings with PET-MAD (136 atoms): 249 s on 16 vCPUs (AMD EPYC).", "r²SCAN+rVV10 relaxation of a slab, 5 runs (64 to 136 atoms): 45 to 583 s each on 16 vCPUs (AMD EPYC).", "r²SCAN+rVV10 levels of a slab (136 atoms): 116 s on 16 vCPUs (AMD EPYC)."]}